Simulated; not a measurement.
{"formula": "Sr2IrNbO6", "space_group": "Fm-3m", "property": "effective masses", "method": {"name": "r²SCAN without spin–orbit coupling or phonons, as the bare bands' conductivity masses, averaged over each edge's carriers at 300 K", "program": "The DFT code and BoltzTraP2 26.3.1", "known_error": "We have no test on the edges of a gap that may lie between d levels, whose masses depend strongly on the functional."}, "notes": ["The distance to the next band is the least at one k-point, among the states within 0.1 eV of the edge.", "Spin–orbit coupling on its heavy atoms can change the masses markedly.", "The remaining notes are on the crystal's structure and ground state.", "In our tests on compounds of Rh, Ir, Pd, Pt or Au with oxygen or a halogen, the gap in r²SCAN was typically 30 to 50% narrower than HSE06's, which may itself be too wide.", "With spin–orbit coupling a gap in r²SCAN is usually too narrow, so it needn't be nearer the real one than the gap without."], "caution": "Some of these results are doubtful; see the notes after them.", "structure": {"cell": {"a": 7.977}, "sites": [["Sr", "8c", 0.25, 0.25, 0.25], ["Ir", "4a", 0, 0, 0], ["Nb", "4b", 0.5, 0.5, 0.5], ["O", "24e", 0.2531, 0, 0]], "relaxed_in": "r²SCAN", "starting_structure": "a calculated one from the Open Quantum Materials Database"}, "values": {"electron_mass_mₑ": 0.42, "electron_density_of_states_mass_mₑ": 3.6, "effective_density_of_conduction_states_at_300_K_per_cm3": 1.7e+20, "conduction_bottom_at": "Γ", "distance_to_the_next_conduction_band_eV": 0.0, "hole_mass_mₑ": 1.7, "hole_density_of_states_mass_mₑ": 10, "effective_density_of_valence_states_at_300_K_per_cm3": 8.4e+20, "valence_top_at": "X", "distance_to_the_next_valence_band_eV": 0.0}, "ground_state": {"method": "r²SCAN", "program": "dft", "energy_above_hull_meV_per_atom": 13, "magnetic_order": "none"}, "notes_on_the_results": {"notes": ["Two bands meet at the conduction bottom, to within 5 meV.", "Two bands meet at the valence top, to within 5 meV.", "HSE06 puts the conduction bottom at L, so the electrons' masses may differ from these."]}, "run_times": {"this_property": ["r²SCAN single point with band energies, 3 runs (10 atoms, 4×4×4 k-mesh): from 4 s (bands at 1 k-point) to 13 s (bands at 133 k-points) on 4 vCPUs, summing to 24 s.", "r²SCAN single point with band energies, 4 runs (10 atoms, 4×4×4 k-mesh): from 5 s (bands at 240 k-points) to 17 s (bands at 320 k-points) on 16 vCPUs, summing to 37 s.", "BoltzTraP2, band interpolation and Boltzmann transport (10 atoms, 5 bands, 603 irreducible k-points): 22 s on 4 vCPUs (AMD EPYC).", "Together these used 13 vCPU-minutes."]}}